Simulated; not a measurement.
{"formula": "GeS2", "space_group": "Fdd2", "property": "large polarons", "method": {"name": "r²SCAN+rVV10, by Fröhlich's model and Feynman's solution of it, from the band masses, the Born charges and the vibrations at Γ, with the response to a field in r²SCAN", "program": "dft", "known_error": "In our tests on six simple semiconductors and halides, the electrons' coupling lay within 20% of the value that follows from measurements in five (listed by Devreese, arXiv:cond-mat/0004497) and was half of it in CuCl (whose measured phonon we took from memory), and holes, edges of d or f bands and compounds of Pb, Bi or Po weren't tested."}, "notes": ["Masses are in electron masses, at the polar phonons' energy from each band edge, and α is the Fröhlich coupling. The model leaves out short-range forces, which can trap a carrier whatever its α.", "Here k is in the reciprocal vectors of the cell that is given.", "The remaining notes are on the crystal's structure and ground state.", "The gap in r²SCAN+rVV10 is typically 20 to 30% too narrow, by our tests."], "values": {"electron_frohlich_coupling": 1.37, "electron_polaron_binding_meV": 49, "electron_polaron_mass_m_e": 2.3, "hole_frohlich_coupling": 2.88, "hole_polaron_binding_meV": 106, "hole_polaron_mass_m_e": 12, "mean_longitudinal_polar_phonon_meV": 35}, "structure": {"cell": {"a": 11.762, "b": 22.524, "c": 6.885}, "sites": [["Ge", "8a", 0, 0, 0], ["Ge", "16b", 0.1243, 0.1124, 0.2664], ["S", "16b", 0.0497, 0.4258, 0.3032], ["S", "16b", 0.0595, 0.3716, 0.8175], ["S", "16b", 0.0908, 0.2712, 0.4115]], "relaxed_in": "r²SCAN+rVV10", "starting_structure": "a calculated one from the Materials Project"}, "ground_state": {"method": "r²SCAN+rVV10", "program": "dft", "energy_above_hull_meV_per_atom": 6, "magnetic_order": "none"}, "notes_on_the_results": {"notes": ["ε∞ is 4.84 and ε₀ is 7.00, and 1/ε∞ − 1/ε₀, as a mean over directions, is 0.0624. The longitudinal polar modes that screen most lie between 18 and 54 meV. One mean stands for them only roughly.", "Electrons, at a point near k = (0, 0.5, 0.17): the conductivity mass is 1.7, and α uses ⟨√m⟩² = 1.2. Summed over the polar modes, α is 1.37, and with a mean phonon of 35 meV the length √(ħ/2mω) is 9.5 Å. The polaron is bound by 49.1 meV, and its mass is 2.3.", "Holes, at a point near k = (1, 1, 0.22): the conductivity mass is 6.4, and α uses ⟨√m⟩² = 5.0. Summed over the polar modes, α is 2.88, and with a mean phonon of 35 meV the length √(ħ/2mω) is 4.6 Å. The polaron is bound by 106 meV, and its mass is 12. By direction and band, the masses run from about 2.6 to 8.9 or more, so one mass stands for them only roughly. So heavy a carrier, with so short a length, may really be a small polaron, which this model doesn't describe. Another valley at a point near k = (0, 0, 0.27), 0.09 eV further from the gap, is left out.", "Each band within 0.12 eV of an edge is calculated out to 0.4 Å⁻¹ from it, and interpolated smoothly between the calculated directions. The conductivity mass is from the carriers' mean squared speed in those bands, by Boltzmann's weights. Their kT is set to two fifths of the phonons' energy, so that a parabolic band's current would be carried at that energy.", "For the coupling and the range of masses, a band is taken as a parabola in each direction, which understates α and the polaron's mass where it flattens further out. Where it doesn't reach the phonons' energy, the parabola is fitted where it comes nearest to that, and is rough. In the coupling, a split-off band counts by its Boltzmann factor at 300 K, or is left out if it's over 0.04 eV away and flat in some direction. A polaron's mass is the conductivity mass times the factor that Feynman's whole solution gives for the ellipsoid that best fits its band.", "The remaining notes are on the crystal's structure and ground state.", "The crystal's relaxation began in space group Pc with 36 atoms in the primitive cell, and ended within 0.03 Å of the higher symmetry of space group Fdd2.", "The crystal lies 6 meV per atom above another structure of this formula, a measured one (COD 1528803) in space group I-42d."]}, "run_times": {"this_property": ["r²SCAN+rVV10 finite-difference Γ-point phonons with their ground state (18 atoms, 32 k-points): 2.5 min on 16 vCPUs (Intel Xeon).", "r²SCAN DFPT permittivity and Born charges with their ground state (18 atoms, 32 k-points, further k-points of its own for the field's response): 21 s on 16 vCPUs (AMD EPYC).", "r²SCAN+rVV10 single point with band energies, 4 runs (18 atoms, 20 k-points): from 8 s (bands at 34 k-points) to 69 s (bands at 197 k-points) on 16 vCPUs, summing to 1.9 min.", "r²SCAN+rVV10 single point with band energies, 3 runs (18 atoms, 20 k-points): from 10 s (bands at 1 k-point) to 15 s (bands at 10 k-points) on 4 vCPUs (AMD EPYC), summing to 36 s.", "Together these used 79 vCPU-minutes."]}}